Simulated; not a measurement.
{"formula": "Ti2MoGe", "space_group": "P4/mmm", "property": "orbital make-up of the electronic states", "method": {"name": "r²SCAN, with Löwdin's projections of the states", "program": "our DFT code", "known_error": "In our tests on 61 crystals, our DFT code and VASP agreed within 0.05 eV on a centre and 1 point on a share nine times in ten, but another choice of orbitals often changes a share by 10 to 60% of itself, and typically moves a centre by 0.1 eV, or by 0.3 for an early metal's d and 0.7 for a metal's p."}, "notes": ["Our DFT code projects the states on free atoms' orbitals, made orthogonal by Löwdin's method, and our own script averages over energy, so counts and shares are approximate.", "A shell's centre is the mean energy of the middle 80% of its filled states, over all its element's atoms, and its marks are the means around their 10% and 90% points. Its count includes its share of the bonds, so a formally empty shell has one too.", "Energies are from the Fermi level, and states are counted down to −17 eV. A shell may have gaps between its marks, so its centre is a mean and needn't be a level. Weight in a distant band can pull a mark far out, and the centre too.", "Densities of states are of both spins, and are converged to about 5%, except beside narrow peaks and in dips. Those at the Fermi level are averaged over about 0.1 eV, so beside a steep edge they take in its tail.", "The rest of the states lies in shells that aren't named, such as most elements' outer s, or in no orbital, as between the atoms. Most metals' empty p shells aren't projected on, so their neighbours' counts and shares take in part of that weight."], "structure": {"cell": {"a": 3.293, "c": 5.746}, "sites": [["Ti", "2g", 0, 0, 0.2489], ["Mo", "1c", 0.5, 0.5, 0], ["Ge", "1d", 0.5, 0.5, 0.5]], "relaxed_in": "r²SCAN", "starting_structure": "a calculated one from the Alexandria database"}, "values": {"filled_shells": {"Ti 3d": {"electrons_per_atom": 2.9, "centre_eV": -1.87, "lower_mark_eV": -4.3, "upper_mark_eV": -0.5}, "Mo 4d": {"electrons_per_atom": 5.4, "centre_eV": -2.01, "lower_mark_eV": -3.6, "upper_mark_eV": -0.8}, "Ge 4s": {"electrons_per_atom": 1.4, "centre_eV": -9.43, "lower_mark_eV": -10.8, "upper_mark_eV": -5.9}, "Ge 4p": {"electrons_per_atom": 3.1, "centre_eV": -3.43, "lower_mark_eV": -5.7, "upper_mark_eV": -1.1}}, "states_at_the_fermi_level_per_eV_per_atom": 0.48, "mean_states_per_eV_per_atom_in_ranges_from_the_fermi_level": {"−1.5 to 0 eV": 0.86, "−0.3 to 0 eV": 0.42, "0 to 0.3 eV": 0.59, "0 to 1.5 eV": 0.83}, "shares_at_the_fermi_level_percent": {"Ti 3d": 65, "Mo 4d": 15, "Ge 4p": 10, "Ge 4s": 1, "the rest": 10}, "states_at_the_fermi_level_per_eV_per_atom_of_its_element": {"Ti 3d": 0.62, "Mo 4d": 0.29, "Ge 4s": 0.014, "Ge 4p": 0.19}}, "ground_state": {"method": "r²SCAN", "program": "our DFT code", "energy_above_hull_meV_per_atom": 78, "magnetic_order": "none"}, "notes_on_the_results": {"notes": ["Within 1.5 eV of the Fermi level the density of states, per eV and atom and averaged over about 0.1 eV, is highest (1.49) at +1.25 eV. Within 1.5 eV of the Fermi level it is lowest (0.41) at −0.15 eV."]}, "run_times": {"this_property": ["Our DFT code, r²SCAN single point with density of states (4 atoms, 726 k-points, 4,800-point k-mesh for the density of states): 24 s on 4 vCPUs (Intel Xeon)."]}}